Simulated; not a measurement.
{"material": "amorphous SiO₂/largely crystalline HfO₂ with an oxide layer of Bi", "family": "dipole layers between amorphous silica and largely crystalline hafnia", "design": {"dopant": "Bi", "codopant": null, "share": 50}, "added_cations_1e14_per_cm2": {"Bi": 7.26}, "method": "Learned potentials made this structure. NEP89 quenched the two films, and PET-MAD relaxed them, and then, with every mass set to 25 u, melted the middle of the stack at 5000 K, held it at 3200 K for 4.5 ps, cooled it to 1400 K in 9 ps and then to 100 K, and relaxed it. r²SCAN at 500 eV (PAW, Γ point, dipole correction) then relaxed it for up to 12 steps, towards 0.12 eV/Å. Atoms tagged 0 stayed where the potentials put them, and those tagged 2 moved as one body. The undoped stacks' and crystalline oxides' values were calculated beforehand in the DFT code, with the same PAW files. A threshold shift is the vacuum step of a blank, which is the same stack with a layer of HfO₂, less this stack's.", "check_against_measurements": "This method missed its check: for six elements, differences between mean shifts were 0.32 V off, where 0.25 was allowed and predicting no change gives 0.44. That supports a large change's direction, and not its size. The other quantities are unchecked. No measured shift was compared for Bi.", "limits": "There is no silicon channel, gate metal or fixed charge, and the layer was put at the interface by hand. The potentials have no explicit long-range electrostatics. PET-MAD's energies favour large dipoles more than r²SCAN's do, so it probably exaggerates differences between layers. The slab's free faces can set its gap. The melt's height is fixed by an assumed volume for each oxide, which the added thickness mostly repeats.", "note": "This is one small glass. Its step scatters from glass to glass by 0.6 to 1.2 V, depending on the layer, so only the mean of many is a prediction. A state's shares are as the DFT code divides it among the atoms, and another division would give other shares.", "zero_of_the_shifts": "The blank only adds HfO₂ to HfO₂, which should shift nothing, yet its vacuum step lies 0.26 ± 0.05 V from that of the stack with no layer, for an unknown cause. So the zero of these shifts is unsure by about that much, and those from the blank were mostly more negative than the measured ones.", "threshold_shift_of_all_cells_V": {"mean": -0.673, "standard_error": 0.064, "cells": 128, "mean_from_the_stack_with_no_layer": -0.408}, "r2SCAN": {"vacuum_step_hafnia_less_silica_eV": -1.119, "slab_gap_eV": 2.973, "highest_filled_state_shares": {"O": 0.8, "Si": 0.05, "Hf": 0.0, "Bi": 0.15}, "lowest_empty_state_shares": {"O": 0.45, "Si": 0.01, "Hf": 0.03, "Bi": 0.51}, "threshold_shift_V": -0.5, "largest_force_left_eV_per_angstrom": 0.242, "dopants": {"Bi": {"effective_coordination_number": 3.41, "oxygen_bond_angstrom": 2.178, "share_of_its_oxygens_on_Si": 0.68, "share_of_its_oxygens_on_Hf": 0.27}}, "Si_O_Si_bridges": 41, "oxygens_on_one_Si": 14, "O_O_bonds": 0}, "structure_from_the_learned_potentials": {"cell_angstrom": [10.5, 10.5, 30.0], "elements": "O O O O O O Si Si O Si Si O Si Si O O O Si O O O O O Si O Si O O O O O O Si O O Si Si Si O Si O O O O Si O O O Si O O Si Si Si O Si O O O Si O Si O O O Si O O O Si O O O Hf O Hf O O Hf O O O O O Hf Hf O O O O O O Hf O Hf O O O O Hf O O O O O O Hf Hf Hf Hf O O Hf O O O Hf Hf O O O Hf O O O Hf Hf Hf O Hf O O O Hf Hf O O Hf O O O O O Hf O O O O Bi Bi O Bi Bi Bi Bi O O O Bi O O O O Bi", "tags": "01001011010111000000111110000110010111011001010100001110001000111111111121122112221212221211211211112221111212112222212221212222212112111211211111111111111111111111", "positions_angstrom": [[6.141, 8.973, 7.522], [10.395, 4.427, 11.869], [9.391, 1.949, 9.282], [10.166, 5.298, 6.476], [1.261, 8.278, 10.266], [6.963, 2.756, 8.635], [8.334, 3.192, 9.411], [3.179, 9.841, 12.858], [1.742, 6.793, 5.704], [4.868, 8.727, 10.551], [8.683, 5.002, 7.082], [8.706, 0.122, 11.324], [0.284, 5.428, 16.158], [4.258, 9.361, 15.607], [5.403, 3.307, 6.677], [3.148, 7.397, 7.881], [1.824, 9.548, 8.205], [3.17, 6.574, 6.476], [3.683, 3.306, 8.655], [4.172, 9.455, 9.272], [10.414, 9.073, 12.561], [8.704, 3.021, 13.543], [9.95, 6.408, 10.017], [2.919, 3.814, 10.017], [4.372, 7.148, 10.494], [0.199, 6.823, 6.227], [8.494, 9.266, 6.798], [4.538, 7.1, 5.748], [6.724, 8.22, 5.227], [2.372, 2.5, 10.741], [0.058, 0.697, 15.212], [7.877, 6.436, 6.861], [0.592, 8.653, 8.792], [1.67, 4.874, 9.943], [10.077, 9.801, 9.276], [9.02, 0.404, 9.755], [1.071, 8.133, 11.861], [7.373, 10.109, 15.177], [7.638, 0.006, 9.037], [8.786, 9.321, 12.301], [5.839, 9.718, 15.5], [3.407, 5.007, 6.728], [8.854, 4.558, 8.656], [1.056, 6.514, 12.068], [5.357, 8.448, 6.165], [1.546, 6.468, 16.169], [4.016, 9.436, 6.508], [3.538, 10.215, 14.409], [8.147, 7.855, 6.016], [7.968, 3.675, 6.397], [6.979, 1.038, 6.689], [7.304, 10.127, 7.51], [1.724, 2.011, 12.142], [5.113, 5.721, 10.198], [8.082, 9.763, 13.722], [4.506, 4.257, 7.644], [0.11, 7.644, 7.628], [5.345, 5.358, 8.557], [8.267, 9.148, 16.169], [3.329, 9.028, 7.956], [9.567, 7.525, 5.248], [6.842, 2.643, 7.025], [8.262, 3.282, 11.02], [7.507, 1.184, 15.472], [6.427, 8.782, 10.53], [9.455, 3.139, 12.133], [4.105, 4.593, 10.843], [4.066, 7.797, 15.413], [6.59, 5.711, 10.808], [0.458, 5.55, 10.842], [2.32, 8.474, 12.835], [2.218, 0.5, 12.332], [10.432, 3.588, 24.771], [3.547, 9.308, 19.391], [10.33, 5.303, 20.991], [10.43, 10.279, 23.246], [5.181, 9.161, 22.958], [6.972, 5.291, 21.061], [5.207, 6.71, 20.652], [5.18, 6.439, 22.759], [5.181, 3.909, 22.949], [6.928, 3.59, 24.768], [3.443, 0.02, 21.058], [8.68, 9.164, 22.953], [5.202, 1.467, 20.639], [6.93, 5.028, 23.239], [10.433, 6.395, 24.711], [10.428, 1.146, 24.723], [5.196, 2.826, 19.044], [1.679, 9.159, 22.954], [6.707, 4.431, 17.161], [3.444, 5.334, 21.128], [1.68, 7.687, 24.343], [5.281, 0.092, 19.16], [3.434, 4.03, 19.455], [8.681, 3.914, 22.957], [10.492, 4.387, 17.337], [3.515, 7.854, 20.847], [6.972, 7.869, 20.894], [6.951, 9.37, 19.515], [5.188, 1.188, 22.762], [8.68, 6.441, 22.756], [3.427, 8.835, 24.773], [1.664, 2.836, 19.09], [5.276, 8.111, 18.994], [1.77, 8.204, 19.129], [6.876, 4.028, 19.357], [1.68, 2.44, 24.348], [8.67, 6.704, 20.637], [5.18, 7.688, 24.346], [8.448, 5.539, 18.938], [2.325, 2.928, 13.343], [10.432, 5.026, 23.24], [3.431, 6.392, 24.715], [1.685, 6.436, 22.757], [10.429, 8.836, 24.77], [3.43, 10.273, 23.245], [10.433, 9.306, 19.34], [6.93, 6.396, 24.714], [6.931, 8.837, 24.772], [8.681, 1.194, 22.762], [1.687, 1.487, 20.682], [1.682, 3.907, 22.953], [10.388, 7.824, 20.758], [3.432, 3.586, 24.77], [3.431, 5.025, 23.24], [8.68, 7.691, 24.341], [5.182, 2.442, 24.344], [3.433, 1.144, 24.714], [8.702, 1.524, 20.629], [1.676, 1.187, 22.765], [6.938, 0.057, 21.135], [4.424, 9.556, 11.901], [6.931, 10.279, 23.247], [0.012, 4.043, 19.336], [0.021, 0.024, 21.019], [6.929, 2.571, 20.858], [8.681, 2.441, 24.348], [8.666, 0.098, 19.183], [10.452, 2.571, 20.89], [6.935, 1.146, 24.722], [1.817, 0.221, 19.068], [3.476, 4.005, 17.393], [1.731, 6.76, 20.628], [5.144, 5.36, 19.201], [8.7, 2.987, 19.118], [1.773, 5.387, 19.191], [8.372, 7.842, 11.898], [7.742, 6.614, 17.217], [7.823, 7.225, 9.984], [4.159, 5.041, 15.171], [5.094, 3.397, 16.243], [2.332, 4.989, 13.714], [10.239, 9.025, 15.367], [9.234, 2.398, 15.438], [9.479, 6.447, 16.064], [8.62, 8.101, 18.892], [0.098, 1.959, 12.054], [3.515, 6.334, 16.876], [3.448, 2.564, 20.904], [3.497, 9.861, 17.011], [0.563, 4.535, 14.822], [0.42, 9.644, 17.288], [1.779, 0.776, 16.977]]}, "structure_after_r2SCAN": {"cell_angstrom": [10.5, 10.5, 30.0], "elements": "O O O O O O Si Si O Si Si O Si Si O O O Si O O O O O Si O Si O O O O O O Si O O Si Si Si O Si O O O O Si O O O Si O O Si Si Si O Si O O O Si O Si O O O Si O O O Si O O O Hf O Hf O O Hf O O O O O Hf Hf O O O O O O Hf O Hf O O O O Hf O O O O O O Hf Hf Hf Hf O O Hf O O O Hf Hf O O O Hf O O O Hf Hf Hf O Hf O O O Hf Hf O O Hf O O O O O Hf O O O O Bi Bi O Bi Bi Bi Bi O O O Bi O O O O Bi", "tags": "01001011010111000000111110000110010111011001010100001110001000111111111121122112221212221211211211112221111212112222212221212222212112111211211111111111111111111111", "positions_angstrom": [[6.141, 8.973, 7.522], [10.384, 4.435, 11.87], [9.391, 1.949, 9.282], [10.166, 5.298, 6.476], [1.365, 8.234, 10.197], [6.963, 2.756, 8.635], [8.336, 3.189, 9.434], [3.328, 9.756, 12.876], [1.742, 6.793, 5.704], [4.896, 8.7, 10.504], [8.683, 5.002, 7.082], [8.788, 0.132, 11.336], [1.031, 5.503, 15.888], [4.95, 9.256, 15.418], [5.403, 3.307, 6.677], [3.148, 7.397, 7.881], [1.824, 9.548, 8.205], [3.17, 6.574, 6.476], [3.683, 3.306, 8.655], [4.172, 9.455, 9.272], [10.551, 8.94, 12.416], [8.882, 3.007, 13.629], [10.027, 6.441, 10.116], [2.928, 3.724, 10.017], [4.372, 7.129, 10.502], [0.199, 6.823, 6.227], [8.494, 9.266, 6.798], [4.538, 7.1, 5.748], [6.724, 8.22, 5.227], [2.474, 2.361, 10.716], [0.579, 0.792, 15.349], [7.877, 6.436, 6.861], [0.592, 8.653, 8.792], [1.645, 4.727, 9.92], [10.077, 9.801, 9.276], [9.022, 0.405, 9.752], [1.238, 8.031, 11.782], [7.888, 10.314, 15.276], [7.638, 0.006, 9.037], [8.962, 9.364, 12.349], [6.312, 10.076, 15.133], [3.407, 5.007, 6.728], [8.854, 4.558, 8.656], [1.296, 6.413, 11.995], [5.357, 8.448, 6.165], [2.407, 6.385, 15.722], [4.016, 9.436, 6.508], [3.809, 9.951, 14.433], [8.147, 7.855, 6.016], [7.968, 3.675, 6.397], [6.979, 1.038, 6.689], [7.304, 10.127, 7.51], [1.888, 1.97, 12.179], [5.106, 5.701, 10.194], [8.651, 9.983, 13.845], [4.506, 4.257, 7.644], [0.11, 7.644, 7.628], [5.345, 5.358, 8.557], [8.666, 9.287, 16.3], [3.329, 9.028, 7.956], [9.567, 7.525, 5.248], [6.842, 2.643, 7.025], [8.309, 3.221, 11.061], [8.091, 1.338, 15.735], [6.445, 8.733, 10.36], [9.542, 3.105, 12.17], [4.079, 4.575, 10.844], [5.126, 7.696, 15.208], [6.562, 5.662, 10.858], [0.524, 5.486, 10.85], [2.458, 8.399, 12.793], [2.345, 0.461, 12.515], [11.568, 3.43, 24.462], [4.656, 9.144, 19.07], [11.439, 5.142, 20.633], [11.567, 10.121, 22.937], [6.317, 9.003, 22.649], [8.079, 5.12, 20.786], [6.332, 6.555, 20.331], [6.316, 6.281, 22.45], [6.318, 3.751, 22.64], [8.065, 3.432, 24.459], [4.558, -0.132, 20.735], [9.817, 9.006, 22.644], [6.33, 1.289, 20.333], [8.067, 4.87, 22.93], [11.569, 6.237, 24.402], [11.565, 0.988, 24.414], [6.338, 2.672, 18.794], [2.816, 9.001, 22.645], [7.803, 4.271, 16.648], [4.603, 5.161, 20.801], [2.816, 7.529, 24.034], [6.388, -0.057, 18.835], [4.602, 3.853, 19.123], [9.818, 3.756, 22.648], [11.452, 4.458, 17.101], [4.637, 7.686, 20.534], [8.073, 7.724, 20.562], [8.095, 9.234, 19.144], [6.325, 1.03, 22.453], [9.817, 6.283, 22.447], [4.564, 8.677, 24.464], [2.793, 2.651, 18.725], [6.383, 7.954, 18.673], [2.869, 8.023, 18.838], [7.993, 3.846, 19.109], [2.817, 2.282, 24.038], [9.769, 6.577, 20.319], [6.316, 7.53, 24.036], [9.31, 5.467, 18.612], [2.626, 2.935, 13.239], [11.569, 4.868, 22.93], [4.568, 6.234, 24.406], [2.821, 6.278, 22.448], [11.565, 8.678, 24.461], [4.567, 10.115, 22.936], [11.536, 9.127, 19.109], [8.066, 6.238, 24.405], [8.067, 8.679, 24.462], [9.818, 1.036, 22.453], [2.81, 1.329, 20.387], [2.819, 3.749, 22.644], [11.529, 7.65, 20.527], [4.568, 3.428, 24.461], [4.568, 4.867, 22.931], [9.816, 7.533, 24.032], [6.318, 2.284, 24.035], [4.57, 0.986, 24.405], [9.845, 1.377, 20.336], [2.813, 1.029, 22.456], [8.067, -0.104, 20.801], [4.539, 9.543, 11.866], [8.067, 10.121, 22.938], [1.191, 3.886, 19.027], [1.119, -0.122, 20.771], [8.074, 2.414, 20.585], [9.817, 2.283, 24.039], [9.818, -0.005, 18.884], [11.598, 2.43, 20.581], [8.071, 0.988, 24.413], [2.803, 0.05, 18.802], [4.633, 3.794, 17.062], [2.859, 6.594, 20.321], [6.306, 5.218, 18.838], [9.835, 2.877, 18.801], [2.928, 5.215, 18.869], [8.227, 7.982, 12.09], [8.428, 6.406, 16.955], [7.865, 7.189, 10.15], [4.846, 4.973, 14.8], [6.064, 3.369, 15.644], [2.87, 5.016, 13.47], [10.668, 9.168, 15.304], [9.81, 2.578, 15.491], [10.275, 6.559, 15.943], [9.781, 7.981, 18.684], [0.253, 1.972, 12.119], [4.34, 6.188, 16.54], [4.56, 2.406, 20.582], [4.364, 9.648, 16.901], [1.033, 4.634, 14.524], [1.37, 9.432, 17.022], [2.646, 0.623, 16.731]]}, "run_times": ["melt and quench of 2 cells with the learned potential PET-MAD, 64 runs (164 atoms): 2,056 to 6,137 s each on 4 vCPUs (AMD EPYC, Intel Xeon).", "r²SCAN relaxation, 128 runs (164 atoms): 102 to 1,683 s each on 16 vCPUs (AMD EPYC, Intel Xeon).", "HSE06 single point, 4 runs (164 atoms): 392 to 1,036 s each on 16 vCPUs (AMD EPYC, Intel Xeon)."]}